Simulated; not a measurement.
{"material": "C2/c Nb₂O₅(100) on P-6m2 WC(11-20)", "what": "A dielectric film's permittivity, and the inverse capacitance of its ideal interface, calculated in r²SCAN+rVV10", "check_against_measurements": "The interface capacitance from this method failed its check against measurements, so it is only an ideal, abrupt interface's and shouldn't be taken for a real device's. On six measured capacitors it did worse than guessing, being about 60 m²/F too low for two of amorphous Al₂O₃, for which sapphire stood in, and from 7 too low to 9 too high for the others. The permittivities were far better than guessing, but also missed the bars that were set beforehand: the static one through a few crystals with soft modes, and the electronic one narrowly.", "cell": {"method": "Both lattices are from r²SCAN+rVV10 in VASP, and the electrode is strained to fit the film. This is the pair's smallest fit, whose faces needn't be those that would grow. The learned potential PET-MAD, with D3's dispersion, relaxed 32 placings and chose the endings and how the two lie. r²SCAN+rVV10 in our DFT code then relaxed the stack to 0.01 eV/Å, within any symmetry that it nearly had, and with the electrode's last 3 Å held where that potential left it. The DFT runs have no spin. It wasn't searched for unstable modes, and nothing tests whether the two would react.", "film": {"bulk_lattice_lengths_A": [12.77, 4.868, 5.545], "atoms": 56, "thickness_between_outer_atoms_A": 23.8, "plane_at_the_interface_before_relaxing": "2 O"}, "electrode": {"bulk_lattice_lengths_A": [2.905, 2.905, 2.833], "atoms": 28, "thickness_between_outer_atoms_A": 8.8, "plane_at_the_interface_before_relaxing": "2 W and 2 C", "strain_in_the_plane": "−2.1% and −3.2%"}, "shortest_distance_across": "2.00 Å, from the electrode's W to the film's O"}, "with_frozen_ions": {"method": "r²SCAN+rVV10, with electrons and then holes drawn in by a charged sheet over the film. The ions are frozen.", "program": "our DFT code", "no_value": "The gate changed the filling of the film's own levels by more than our limit, which is 2% of the added carriers, with both electrons and holes. That says nothing of a real stack's leakage, since this functional's gaps are too narrow and the levels may belong to the film's cut faces."}, "bulk_crystal": {"method": "The dielectric response of the film's bulk crystal in r²SCAN+rVV10, along the film's normal, at 0 K and in a fixed cell", "program": "our DFT code", "known_error": "Against measurements, the electronic value was 5% too high on average (41 crystals). The static one was a median of 5% off (43), but up to 60% too high where a mode is soft, and over three times too high in rutile.", "pressure_at_this_lattice_GPa": 0.1, "static_permittivity": 39.3, "electronic_permittivity": 5.78}, "structure": {"about": "As relaxed above. The first 56 atoms are the film's.", "cell_in_the_plane_A": [[4.868, 0.0], [0.0, 5.545]], "symbols": "O O Nb Nb O O O O O O Nb Nb O O O O Nb Nb O O O O O O Nb Nb O O O O Nb Nb O O O O O O Nb Nb O O O O Nb Nb O O O O O O Nb Nb O O W C W C W C W C W C W C W C W C W C W C W C W C W C W C", "positions_A": "2.76 3.41 40.46; 2.43 0.64 40.46; 3.67 1.79 39.67; 1.51 4.56 39.67; 4.91 0.38 39.65; 0.27 3.15 39.65; 2.10 4.67 37.87; 3.09 1.90 37.87; 0.43 1.04 36.54; 4.75 3.81 36.54; 1.41 5.12 36.15; 3.77 2.35 36.15; 2.24 3.24 35.33; 2.94 0.47 35.33; 0.51 4.96 34.24; 4.68 2.18 34.24; 1.34 3.07 33.43; 3.85 0.30 33.43; 2.32 1.61 33.04; 2.87 4.39 33.04; 4.54 0.77 31.70; 0.65 3.55 31.70; 2.87 2.71 30.36; 2.32 5.48 30.36; 3.86 1.24 29.98; 1.34 4.01 29.99; 4.68 4.91 29.16; 0.51 2.13 29.16; 2.95 1.08 28.07; 2.25 3.85 28.07; 3.77 4.74 27.27; 1.42 1.97 27.26; 4.75 3.28 26.87; 0.44 0.51 26.87; 2.11 2.44 25.53; 3.09 5.21 25.53; 0.45 4.37 24.19; 4.76 1.60 24.18; 1.43 2.90 23.82; 3.79 0.12 23.82; 2.25 1.02 22.98; 2.95 3.79 22.98; 0.51 2.75 21.90; 4.69 -0.03 21.90; 1.36 0.87 21.12; 3.86 3.65 21.09; 2.35 4.97 20.67; 2.85 2.20 20.67; 4.56 4.05 19.31; 0.60 1.29 19.35; 2.66 0.16 17.77; 2.45 2.93 17.75; 3.80 4.21 17.60; 1.27 1.43 17.64; 4.93 2.73 16.68; 0.19 0.02 16.66; 4.33 2.80 6.00; 2.87 4.18 6.07; 1.98 2.80 7.38; 0.33 4.18 7.39; 4.40 2.80 8.88; 2.76 4.18 8.88; 1.96 2.80 10.35; 0.33 4.19 10.35; 4.40 2.80 11.82; 2.76 4.19 11.83; 1.98 2.80 13.32; 0.32 4.18 13.31; 4.38 2.80 14.76; 2.89 4.19 14.68; 4.33 0.03 6.00; 2.87 1.41 6.07; 1.98 0.03 7.38; 0.33 1.41 7.39; 4.40 0.03 8.88; 2.76 1.41 8.88; 1.96 0.03 10.35; 0.33 1.41 10.35; 4.40 0.03 11.82; 2.76 1.41 11.83; 1.97 0.03 13.32; 0.32 1.41 13.31; 4.38 0.02 14.76; 2.86 1.41 14.68"}, "run_times": ["structure search with the learned potential PET-MAD and D3 (84 atoms): 121 s on 16 vCPUs (Intel Xeon).", "r²SCAN+rVV10 relaxation of the stack in our DFT code (84 atoms): 619 s on 16 vCPUs (AMD EPYC).", "r²SCAN+rVV10 gating of the stack with frozen ions in our DFT code, 2 runs (84 atoms): 420 to 460 s each on 16 vCPUs (AMD EPYC).", "r²SCAN+rVV10 dielectric response of the bulk crystal in our DFT code (14 atoms): 146 s on 16 vCPUs (AMD EPYC)."]}